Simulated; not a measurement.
{"series": "Ru through openings in monolayer 1T-PtS₂", "what_changes": "the opening", "about": "These values are gathered from the members' own records, and the series may have further members that aren't given here. A pair of members is compared in the methods that have both. The methods disagree on it if two put it in opposite orders, each by more than any stated margin, and it's otherwise too close to tell if one is within that margin. Signs are counted likewise. A percentage is null where the mean size is within the margin. Agreement between methods doesn't show that they're right.", "quantities": [{"quantity": "the barrier for one neutral atom to pass through, from where it lands on the upper face (0 where it falls into the opening; a low one can hide a deep trap, as it leaves out the energy to get away), in eV", "methods_and_checks": ["Plane-wave PAW DFT in our DFT code, on a neutral, free-standing sheet. r²SCAN+rVV10 (in TaS₂ and NbS₂, rev-vdW-DF2) relaxed the minima and paths, which the learned potential PET-MAD-S 1.6 proposed, and the other functionals are single points at its structures. The barriers are unchecked, as we found no measured one for a metal's passage through a known opening. Against related measurements, mostly on supported sheets or bulk crystals, r²SCAN+rVV10 missed two of our marks. Taking a top under the free atom's energy plus 0.3 eV as passable, it gave 4 of 5 reported outcomes (3 of them inferred with DFT's help), but not the only one that was blocked, Au at bilayer silica. For K on graphene it gave a binding 46% (0.46 eV) stronger, and a height just over 7% lower, than those on graphite, against marks of 25% and 7%. It met our marks on 6 bond lengths in graphene's holes (1.2% off on average; 4 are EXAFS fits of N-doped carbon powders) and on adatoms' sites and magnetism (5 of 6 right, but not Co's site). The search can miss a lower path or minimum. A second one, with other random starts and twice the effort, moved 5 of 58 random cases' barriers by over 0.1 eV: one down by 0.4 eV (53%), and four up by 8 to 14%. Another learned potential led DFT to a barrier over 0.1 eV lower in 2 of 27 (by 4 to 5%), and to such a deeper minimum in 1 of 28 (by 7% of its binding). Cells about twice as large moved 10 barriers by 0.05 eV on average (1.5% of their mean, but 45% of the smallest), and their binding energies by up to 7%, though the cases that depend most on the k-mesh weren't among them. In 4 cases VASP, on the same structures, differed by up to 0.02 eV in the barrier (at most 8%) and up to 0.13 eV in the binding energy (29% of that one)."], "members": [{"member": "no defect", "note": "A trap lies on the path, out of which the atom has to climb about 1.8 eV in r²SCAN+rVV10, more than the barrier from above. In r²SCAN+rVV10 the cell's moment is 2 μB at the upper landing and 0 at the top, so the barrier assumes that the spin changes freely on the way. The finer k-mesh moved r²SCAN+rVV10's binding energy from 4.15 to 3.88 eV, so it probably depends on the cell's size too. The finer k-mesh moved r²SCAN+rVV10's barrier from 1.04 to 1.45 eV, so it probably depends on the cell's size too.", "r²SCAN+rVV10": 1.45, "HSE06+rVV10": 1.65, "rev-vdW-DF2": 1.01, "RPBE": 1.26}, {"member": "one S vacancy in the upper face", "note": "On the way from below the atom meets a trap, out of which it has to climb about 1.8 eV in r²SCAN+rVV10, more than the barrier from that side. In r²SCAN+rVV10 the cell's moment is 2 μB at the upper landing and 0 at the top, so the barrier assumes that the spin changes freely on the way.", "r²SCAN+rVV10": 2.32, "HSE06+rVV10": 2.65, "rev-vdW-DF2": 1.61, "RPBE": 1.79}, {"member": "two S vacancies, one in each face and as close as they can be", "note": "A trap lies on the path, out of which the atom has to climb about 2.1 eV in r²SCAN+rVV10, more than the barrier from above. In r²SCAN+rVV10 the cell's moment is 2 μB at the upper landing and 4 at the top, so the barrier assumes that the spin changes freely on the way. In r²SCAN+rVV10 the opening holds the atom 1.8 eV more tightly than the perfect sheet does, so getting away costs more than passing. ", "r²SCAN+rVV10": 1.17, "HSE06+rVV10": 1.27, "rev-vdW-DF2": 0.84, "RPBE": 0.72}], "agreement": {"margin": 0.1, "all methods": {"on_each_member's_sign": {"agree": 3, "disagree": 0}, "on_each_pair's_order": {"agree": 3, "disagree": 0}}, "HSE06+rVV10 against r²SCAN+rVV10": {"on_each_member's_sign": {"agree": 3, "disagree": 0}, "on_each_pair's_order": {"agree": 3, "disagree": 0}, "mean_difference": 0.21, "mean_absolute_difference_as_percent_of_the_mean_size": 12.8, "mean_absolute_difference_in_changes_between_members_as_percent_of_their_mean_size": 20.0}, "rev-vdW-DF2 against r²SCAN+rVV10": {"on_each_member's_sign": {"agree": 3, "disagree": 0}, "on_each_pair's_order": {"agree": 3, "disagree": 0}, "mean_difference": -0.493, "mean_absolute_difference_as_percent_of_the_mean_size": 30.0, "mean_absolute_difference_in_changes_between_members_as_percent_of_their_mean_size": 33.0}, "RPBE against r²SCAN+rVV10": {"on_each_member's_sign": {"agree": 3, "disagree": 0}, "on_each_pair's_order": {"agree": 3, "disagree": 0}, "mean_difference": -0.39, "mean_absolute_difference_as_percent_of_the_mean_size": 23.7, "mean_absolute_difference_in_changes_between_members_as_percent_of_their_mean_size": 29.6}}}, {"quantity": "the atom's binding energy in the deepest minimum that was found at the opening with the sheet's atoms in their places, from the free atom (positive where it binds), in eV", "methods_and_checks": ["Plane-wave PAW DFT in our DFT code, on a neutral, free-standing sheet. r²SCAN+rVV10 (in TaS₂ and NbS₂, rev-vdW-DF2) relaxed the minima and paths, which the learned potential PET-MAD-S 1.6 proposed, and the other functionals are single points at its structures. The barriers are unchecked, as we found no measured one for a metal's passage through a known opening. Against related measurements, mostly on supported sheets or bulk crystals, r²SCAN+rVV10 missed two of our marks. Taking a top under the free atom's energy plus 0.3 eV as passable, it gave 4 of 5 reported outcomes (3 of them inferred with DFT's help), but not the only one that was blocked, Au at bilayer silica. For K on graphene it gave a binding 46% (0.46 eV) stronger, and a height just over 7% lower, than those on graphite, against marks of 25% and 7%. It met our marks on 6 bond lengths in graphene's holes (1.2% off on average; 4 are EXAFS fits of N-doped carbon powders) and on adatoms' sites and magnetism (5 of 6 right, but not Co's site). The search can miss a lower path or minimum. A second one, with other random starts and twice the effort, moved 5 of 58 random cases' barriers by over 0.1 eV: one down by 0.4 eV (53%), and four up by 8 to 14%. Another learned potential led DFT to a barrier over 0.1 eV lower in 2 of 27 (by 4 to 5%), and to such a deeper minimum in 1 of 28 (by 7% of its binding). Cells about twice as large moved 10 barriers by 0.05 eV on average (1.5% of their mean, but 45% of the smallest), and their binding energies by up to 7%, though the cases that depend most on the k-mesh weren't among them. In 4 cases VASP, on the same structures, differed by up to 0.02 eV in the barrier (at most 8%) and up to 0.13 eV in the binding energy (29% of that one)."], "members": [{"member": "no defect", "note": "In its deepest minimum the guest has taken the site of one Pt, which it has pushed 1.9 Å away. That minimum still counts, as that atom keeps at least half of its bonds. The finer k-mesh moved r²SCAN+rVV10's binding energy from 4.15 to 3.88 eV, so it probably depends on the cell's size too. The finer k-mesh moved r²SCAN+rVV10's barrier from 1.04 to 1.45 eV, so it probably depends on the cell's size too.", "r²SCAN+rVV10": 3.88, "HSE06+rVV10": 3.03, "rev-vdW-DF2": 4.63, "RPBE": 3.6}, {"member": "one S vacancy in the upper face", "r²SCAN+rVV10": 4.96, "HSE06+rVV10": 4.73, "rev-vdW-DF2": 4.81, "RPBE": 3.74}, {"member": "two S vacancies, one in each face and as close as they can be", "note": "In r²SCAN+rVV10 a minimum with an atom of the sheet out of its place lies 0.81 eV deeper. ", "r²SCAN+rVV10": 4.98, "HSE06+rVV10": 4.75, "rev-vdW-DF2": 4.85, "RPBE": 3.79}], "agreement": {"margin": 0.1, "all methods": {"on_each_member's_sign": {"agree": 3, "disagree": 0}, "on_each_pair's_order": {"agree": 2, "disagree": 0, "too_close_to_tell": 1}}, "HSE06+rVV10 against r²SCAN+rVV10": {"on_each_member's_sign": {"agree": 3, "disagree": 0}, "on_each_pair's_order": {"agree": 2, "disagree": 0, "too_close_to_tell": 1}, "mean_difference": -0.437, "mean_absolute_difference_as_percent_of_the_mean_size": 9.5, "mean_absolute_difference_in_changes_between_members_as_percent_of_their_mean_size": 56.4}, "rev-vdW-DF2 against r²SCAN+rVV10": {"on_each_member's_sign": {"agree": 3, "disagree": 0}, "on_each_pair's_order": {"agree": 2, "disagree": 0, "too_close_to_tell": 1}, "mean_difference": 0.157, "mean_absolute_difference_as_percent_of_the_mean_size": 7.5, "mean_absolute_difference_in_changes_between_members_as_percent_of_their_mean_size": 81.8}, "RPBE against r²SCAN+rVV10": {"on_each_member's_sign": {"agree": 3, "disagree": 0}, "on_each_pair's_order": {"agree": 2, "disagree": 0, "too_close_to_tell": 1}, "mean_difference": -0.897, "mean_absolute_difference_as_percent_of_the_mean_size": 19.5, "mean_absolute_difference_in_changes_between_members_as_percent_of_their_mean_size": 85.5}}}]}